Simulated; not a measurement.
{"formula": "AgMnCl3", "space_group": "R-3", "property": "band gap", "method": {"name": "HSE06, without phonons or spin–orbit coupling", "program": "dft"}, "notes": ["Whether the gap is direct is judged in the zone of the magnetic cell, which is twice as large as the crystal's primitive cell and folds its bands.", "Excitations within a partly filled d shell can absorb light far below this gap.", "The remaining notes are on the crystal's structure and ground state.", "r²SCAN+U can choose the wrong magnetic order, or give one to a crystal that really has none."], "structure": {"cell": {"a": 6.594, "c": 18.2}, "sites": [["Ag", "6c", 0, 0, 0.1384], ["Mn", "6c", 0, 0, 0.3392], ["Cl", "18f", 0.0094, 0.3709, 0.9204]], "relaxed_in": "r²SCAN+U (U = 1.7 eV on Mn)", "starting_structure": "a calculated one, made by putting other elements into a structure from the Materials Project or the Crystallography Open Database and relaxing it with the learned potential PET-OMat"}, "values": {"band_gap_eV": 4.03, "gap_type": "direct", "least_direct_gap_eV": 4.03, "sizes_of_the_largest_moments_within_atomic_spheres_μB": {"Mn": 4.5}}, "ground_state": {"method": "r²SCAN+U", "program": "dft", "energy_above_hull_meV_per_atom": 7, "band_gap_eV": 3.19, "magnetic_order": "antiferromagnetic"}, "notes_on_the_results": {"on_the_method": {"known_error": "We have no test on such salts of divalent manganese, and in our tests on ten ionic halides without moments, to which it gave 4 to 6 eV, HSE06 was 1.1 to 2.6 eV narrower than the measured band gap."}}, "run_times": {"this_property": ["HSE06 single point with band energies (20 atoms, 16 k-points, bands at 2 k-points, spin-polarised): 31 s on 16 vCPUs (AMD EPYC)."]}}